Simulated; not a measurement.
{"formula": "Ho2HfS5", "space_group": "Pnma", "property": "refractive index and optical absorption", "method": {"name": "r²SCAN by independent particles, moved to HSE06's gap, without excitons, local fields, phonons or spin–orbit coupling", "program": "our DFT code", "known_error": "We have no test with 4f electrons held in the core, and in our tests on 54 other crystals with direct gaps over 1.2 eV, it missed the refractive index measured below the gap by 3% on average."}, "notes": ["The 4f electrons of Ho are held in the core, so every transition from or to them is missing, and the real crystal can absorb light below these onsets.", "The onsets share the error of HSE06's gap. In our tests on six semiconductors with 4f electrons in the core, HSE06's gap was narrower than the measured one, mostly an edge of absorption, by 0.35 eV on average and by up to 0.6.", "The remaining notes are on the crystal's structure and ground state.", "Ho is calculated as trivalent, with its 4f electrons held in the core, so their moment and levels are left out. Its PAW file is pslibrary's, regenerated with an added f projector that was set by agreement with VASP.", "The gap in r²SCAN is typically 20 to 30% too narrow, by our tests.", "The ground state's values with spin–orbit coupling are our DFT code's without it, plus the changes that VASP finds in r²SCAN, since our DFT code can't add it with our PAW files that hold 4f electrons in the core."], "caution": "Some of these results are doubtful; see the notes after them.", "values": {"refractive_index_at_long_wavelengths": 2.77, "electronic_permittivity": 7.67, "refractive_index_at_589_nm": 2.99, "refractive_index_at_589_nm_by_polarisation": {"along a": 2.96, "along b": 3.03, "along c": 2.97}, "birefringence_at_long_wavelengths": 0.05, "birefringence_at_589_nm": 0.065, "abbe_number": null, "onset_of_direct_absorption_at_1_per_μm_eV": 2.54, "onset_above_band_gap_eV": 0.51, "onset_of_direct_absorption_at_10_per_μm_eV": 3.27, "direct_absorption_at_589_nm_per_μm": 0.12, "efficiency_of_an_ideal_solar_cell_0.5_μm_thick_by_direct_absorption_percent": 11.0}, "structure": {"cell": {"a": 11.51, "b": 7.686, "c": 7.224}, "sites": [["Ho", "8d", 0.179, 0.0028, 0.0204], ["Hf", "4c", 0.4949, 0.25, 0.0754], ["S", "4c", 0.2076, 0.25, 0.3092], ["S", "4c", 0.319, 0.25, 0.8311], ["S", "4c", 0.4968, 0.25, 0.448], ["S", "8d", 0.0947, 0.0359, 0.6601]], "relaxed_in": "r²SCAN", "starting_structure": "a calculated one from the Materials Project"}, "ground_state": {"method": "r²SCAN", "program": "our DFT code", "energy_above_hull_meV_per_atom": 15, "magnetic_order_without_4f_moments": "none"}, "notes_on_the_results": {"notes": ["Every transition is moved up by 0.48 eV, which makes the least direct gap 2.03 eV, as in HSE06. That is also its band gap.", "The transition across r²SCAN's least direct gap, at Γ, is weak: its Kane energy 2|p|²/m is 0.13 eV, as a mean over polarisations (0.00 along a, 0.00 along b and 0.38 along c). The first transition at that point whose mean Kane energy is 1 eV or more lies 1.39 eV higher.", "Direct absorption that is under 1 per μm, but can still matter in a thick piece, begins at the least direct gap of 2.03 eV.", "Some polarisation reaches 1 per μm at 2.41 eV, and at 2.61 eV all of them do, a spread of 0.21 eV. By axis, it is first reached at 2.61 eV along a, 2.41 eV along b and 2.55 eV along c. In between, the strongest absorption falls back to 1.4 per μm, at 2.60 eV.", "Up to 9 eV, the mean ε₂, smoothed by 0.1 eV, has a peak of 13 at 5.7 eV.", "Light of 589 nm lies above the direct gap, so the index there is the real part of a complex one, which we haven't tested and which can change fast with the wavelength. The mean index rises by 0.1974 from 656 to 486 nm, for an Abbe number of 10.1, which doesn't count, since the crystal absorbs at or near those wavelengths.", "Sunlight (AM1.5G) offers 13.8 mA/cm² above the band gap of 2.03 eV, of which a film 500 nm thick on a mirror, with no reflection at its front, absorbs 6.9. With only the radiative loss of a perfect absorber with that gap, a film's efficiency would be 11.0%."]}, "run_times": {"this_property": ["Our DFT code, HSE06 single point with band energies (32 atoms, 18 k-points, bands at 3 k-points): 6.4 min on 32 vCPUs (AMD EPYC).", "Our DFT code, r²SCAN single point with independent-particle optics (32 atoms, 24 k-points, 339 bands, k·p interpolation between the k-points): 3.6 min on 4 vCPUs (AMD EPYC).", "Our DFT code, r²SCAN single point with independent-particle optics (32 atoms, 24 k-points, 1 k-point for the optics, 111 empty bands): 66 s on 4 vCPUs (AMD EPYC).", "Together these used 3.7 vCPU-hours."]}}